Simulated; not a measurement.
{"formula": "PbEu2I6", "space_group": "R-3m", "property": "Bader charges", "method": {"name": "r²SCAN+rVV10, with Bader's analysis of the density", "program": "our DFT code", "known_error": "In our tests on over 100 crystals, our DFT code's and VASP's mean charges of an element differed by 0.01 e in the median, and by about 0.3 e at most, in perchlorates, where our DFT code's match a calculation with all the electrons."}, "notes": ["Sites are numbered by element in the order of the structure's list, and are given only where an element's atoms differ by 0.05 e or more.", "A Bader charge is not an oxidation state: in a salt it's usually smaller, and in an alloy it also counts how the atoms share the space.", "Our own script averages the atoms' charges, and gives any maximum of the density on a bond between two like atoms of a non-metal or metalloid to those atoms.", "The values leave out spin–orbit coupling.", "The remaining notes are on the crystal's structure and ground state.", "r²SCAN can make the volume of a compound of divalent Eu 5% too small.", "r²SCAN puts europium's filled 4f states too high, so the real gap may be much wider than r²SCAN's.", "With spin–orbit coupling a gap in r²SCAN+rVV10 is usually too narrow, so it needn't be nearer the real one than the gap without.", "r²SCAN+rVV10 can choose the wrong magnetic order, or give one to a crystal that really has none."], "caution": "The crystal's structure or ground state is in some doubt; see the notes after the results.", "values": {"mean_charges_e": {"Pb": 1.01, "Eu": 1.46, "I": -0.65}, "charges_of_unlike_sites_e": {"I1": -0.73, "I2": -0.73, "I3": -0.5}, "mean_basin_volumes_Å3": {"Pb": 26.9, "Eu": 22.1, "I": 52.2}}, "structure": {"cell": {"a": 4.614, "c": 63.161}, "sites": [["Pb", "3a", 0, 0, 0], ["Eu", "6c", 0, 0, 0.4444], ["I", "6c", 0, 0, 0.0821], ["I", "6c", 0, 0, 0.1932], ["I", "6c", 0, 0, 0.304]], "relaxed_in": "r²SCAN+rVV10", "starting_structure": "a calculated one, made by putting other elements into a structure from the Materials Project or the Crystallography Open Database and relaxing it with the learned potential PET-OMat"}, "ground_state": {"method": "r²SCAN+rVV10", "program": "our DFT code", "energy_above_hull_meV_per_atom": 7, "magnetic_order": "ferromagnetic", "kind_of_order_is_decided_in_this_method": false}, "notes_on_the_results": {"notes": ["The remaining notes are on the crystal's structure and ground state.", "The magnetic order is undecided, since the lowest states are too close to rank with confidence."]}, "run_times": {"this_property": ["Our DFT code, r²SCAN+rVV10 single point with Bader charges (9 atoms, 121 k-points, spin-polarised): 38 s on 16 vCPUs (Intel Xeon)."]}}